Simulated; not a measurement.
{"formula": "Ca2CuGa3", "space_group": "Cm", "property": "relaxed structure and formation energy", "method": {"name": "r²SCAN", "program": "dft", "known_error": "On alloys and other crystals with few anions or none in our tests, it missed measured formation enthalpies by 0.05 eV per atom and volumes by 1.5% on average. Its competing phases and elements may have used one too. Put on one zero, their energies agreed within 0.13 meV per atom in nine of ten, but about one magnetic run in fifty ended in another state."}, "notes": ["A learned potential took the relaxation's first steps, and DFT finished it. No distortion of lower symmetry was looked for, except any that an order of spins or orbitals brings, so the crystal may be unstable against one.", "The hull is built from a list of measured and predicted phases of these elements, in the same method. Most of those were relaxed by a learned potential and then loosely by DFT, which in a few left the potential's cell as it was.", "In our tests the cohesive energies of 22 transition metals missed by 0.4 eV per atom on average, and a compound carries its elements' errors in proportion.", "The states at the Fermi level are averaged over about 0.1 eV.", "A label such as Ca1 counts that element's sites, in the structure's order.", "The formation energy is relative to fcc Ca, fcc Cu and α-Ga.", "Our list of phases has no other structure of this formula, so none was compared."], "structure": {"cell": {"a": 10.512, "b": 4.372, "c": 7.216, "beta": 132.99}, "sites": [["Ca", "2a", 0, 0, 0], ["Ca", "2a", 0.0935, 0, 0.5946], ["Cu", "2a", 0.3802, 0, 0.5711], ["Ga", "2a", 0.3845, 0, 0.1989], ["Ga", "2a", 0.7006, 0, 1.0043], ["Ga", "2a", 0.7188, 0, 0.4093]], "relaxed_in": "r²SCAN", "before_relaxation": {"source": "a calculated one from the Alexandria database", "space_group": "Cm", "cell": {"a": 10.585, "b": 4.438, "c": 7.23, "beta": 132.65}, "sites": [["Ca", "2a", 0, 0, 0], ["Ca", "2a", 0.0918, 0, 0.5913], ["Cu", "2a", 0.3783, 0, 0.5708], ["Ga", "2a", 0.3831, 0, 0.1956], ["Ga", "2a", 0.6979, 0, 0.9979], ["Ga", "2a", 0.7193, 0, 0.4098]]}}, "values": {"formation_energy_eV_per_atom": -0.496, "energy_above_hull_meV_per_atom": 0, "cohesive_energy_eV_per_atom": 3.26, "band_gap_eV": 0.0, "states_at_fermi_level_per_eV_per_atom": 0.48, "unenhanced_sommerfeld_coefficient_mJ_per_K2_per_mol_of_atoms": 1.13, "density_g_per_cm3": 4.83, "volume_Å3_per_atom": 20.21, "magnetic_order": "none", "dimensions_of_bonding": 3, "is_polar": true, "nearest_neighbours_Å": {"Cu–Ga": 2.51, "Ga–Ga": 2.6, "Ca–Ga": 3.02}, "neighbours": {"Ca1": "9 Ga at 3.02 to 3.27 Å, 3 Cu (1 at 3.24 and 2 at 3.26 Å) and 4 Ca (1 at 3.67, 1 at 3.69 and 2 at 3.81 Å)", "Ca2": "9 Ga at 3.03 to 3.35 Å, 3 Cu (2 at 3.05 and 1 at 3.13 Å) and 4 Ca (1 at 3.67, 1 at 3.69 and 2 at 3.81 Å)", "Cu": "4 Ga (2 at 2.51, 1 at 2.60 and 1 at 2.72 Å) and 6 Ca at 3.05 to 3.26 Å", "Ga1": "3 Ga (2 at 2.60 and 1 at 2.72 Å), 1 Cu at 2.72 Å and 6 Ca at 3.03 to 3.27 Å", "Ga2": "1 Cu at 2.60 Å, 3 Ga (2 at 2.60 and 1 at 2.80 Å) and 6 Ca at 3.02 to 3.35 Å", "Ga3": "2 Cu at 2.51 Å, 2 Ga at 2.72 and 2.80 Å and 6 Ca at 3.09 to 3.27 Å"}, "lowest_mixture_of_other_formulas": [{"formula": "CaGa2", "space_group": "P6_3/mmc", "share_of_atoms": 0.5, "formation_energy_eV_per_atom": -0.601, "structure_is_from": "the Materials Project"}, {"formula": "CaCuGa", "space_group": "Imm2", "share_of_atoms": 0.5, "formation_energy_eV_per_atom": -0.389, "structure_is_by_analogy": true}], "energy_above_that_mixture_meV_per_atom": -2}, "notes_on_the_results": {"notes": ["The relaxed crystal is itself among the listed phases, one from Alexandria.", "No lower state came from starting with parallel or opposed spins."]}, "run_times": {"relaxation_and_ground_state": ["The learned potential PET-MAD, first guess at the structure, which DFT may not use (6 atoms): 13 s on 4 vCPUs (AMD EPYC).", "r²SCAN single point, 8 runs (6 atoms): from 13 s (288 k-points, light settings) to 41 s (288 k-points, spin-polarised, light settings) on 4 vCPUs (AMD EPYC), summing to 3.4 min.", "r²SCAN single point, 4 runs (12 atoms, spin-polarised, light settings): from 15 s (144 k-points) to 30 s (160 k-points) on 16 vCPUs (AMD EPYC), summing to 93 s.", "r²SCAN relaxation (6 atoms, 320 k-points, 6 steps): 17 s on 16 vCPUs (AMD EPYC).", "r²SCAN single point with band energies (6 atoms, 360 k-points, bands at 505 k-points): 21 s on 16 vCPUs (AMD EPYC).", "Together these used 49 vCPU-minutes."]}}